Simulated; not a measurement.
{"formula": "Cs4RbK3H8", "space_group": "R-3m", "property": "electric field gradients and quadrupole couplings", "method": {"name": "r²SCAN+rVV10", "program": "dft", "known_error": "In our tests on 74 crystals, 83 quadrupole couplings of various elements lay typically 10% from the measured ones, and within 25% four times in five, though small ones can be far off."}, "notes": ["The gradients are for atoms at rest. Vzz is the tensor's principal value of largest size. A coupling is the size of eQVzz/h, for the isotope's tabulated quadrupole moment Q (Stone, IAEA, INDC(NDS)-0833, 2021). A site's number counts its element's sites in the structure's order.", "Our tests had no ²H.", "The remaining notes are on the crystal's structure and ground state.", "The gap in r²SCAN+rVV10 is typically 20 to 30% too narrow, by our tests."], "values": {"sites": {"Cs1": {"Vzz_1e21_V_per_m2": -8.76, "asymmetry": 0.0, "isotope": "133Cs", "quadrupole_coupling_size_MHz": 0.727, "highest_NQR_line_MHz": 0.156}, "Cs2": {"Vzz_1e21_V_per_m2": -7.45, "asymmetry": 0.23, "isotope": "133Cs", "quadrupole_coupling_size_MHz": 0.618, "highest_NQR_line_MHz": 0.132}, "Rb": {"Vzz_1e21_V_per_m2": 2.97, "asymmetry": 0.0, "isotope": "87Rb", "quadrupole_coupling_size_MHz": 9.6, "highest_NQR_line_MHz": 4.8}, "K": {"Vzz_1e21_V_per_m2": 0.9, "asymmetry": 0.4, "Vzz_axis": "at 60° to the line to its nearest atom, an H", "isotope": "39K", "quadrupole_coupling_size_MHz": 1.31, "highest_NQR_line_MHz": 0.674}, "H1": {"Vzz_1e21_V_per_m2": 0.0}, "H2": {"Vzz_1e21_V_per_m2": 0.01, "asymmetry": 0.27, "isotope": "2H", "quadrupole_coupling_size_MHz": 0.0007, "highest_NQR_line_MHz": 0.0006}}}, "structure": {"cell": {"a": 8.406, "c": 21.124}, "sites": [["Cs", "3a", 0, 0, 0], ["Cs", "9e", 0.5, 0, 0], ["Rb", "3b", 0, 0, 0.5], ["K", "9d", 0.5, 0, 0.5], ["H", "6c", 0, 0, 0.241], ["H", "18h", 0.1639, 0.8361, 0.0914]], "relaxed_in": "r²SCAN+rVV10", "starting_structure": "a calculated one from the Alexandria database"}, "ground_state": {"method": "r²SCAN+rVV10", "program": "dft", "energy_above_hull_meV_per_atom": 18, "magnetic_order": "none"}, "notes_on_the_results": {"notes": ["At H1, Vzz is under 0.005 in size, and is counted as zero."]}, "run_times": {"this_property": ["r²SCAN+rVV10 single point with electric field gradients (16 atoms, 98 k-points): 30 s on 4 vCPUs (Intel Xeon)."]}}